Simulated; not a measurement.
{"formula": "BaHf(PO4)2", "space_group": "P-3m1", "property": "band gap", "method": {"name": "HSE06, without phonons or spin–orbit coupling, but for the values that name the coupling", "program": "dft"}, "notes": ["The change that spin–orbit coupling makes to the gap is from HSE06 made self-consistent with it."], "values": {"band_gap_eV": 6.26, "gap_type": "indirect", "valence_top_at": "K", "conduction_bottom_at": "Γ", "least_direct_gap_eV": 6.38, "least_direct_gap_at": "Γ", "band_gap_with_spin_orbit_eV": 6.25, "least_direct_gap_with_spin_orbit_eV": 6.33}, "structure": {"cell": {"a": 5.263, "c": 7.517}, "sites": [["Ba", "1a", 0, 0, 0], ["Hf", "1b", 0, 0, 0.5], ["P", "2d", "1/3", "2/3", 0.256], ["O", "2d", "1/3", "2/3", 0.0559], ["O", "6i", 0.1752, 0.8248, 0.3292]], "relaxed_in": "r²SCAN", "starting_structure": "a calculated one from the Materials Cloud three-dimensional crystals database, as copied in the data set Massive Atomic Diversity"}, "ground_state": {"method": "r²SCAN", "program": "dft", "energy_above_hull_meV_per_atom": 8, "band_gap_eV": 5.11, "band_gap_with_spin_orbit_eV": 5.09, "magnetic_order": "none"}, "notes_on_the_results": {"notes": ["The remaining notes are on the crystal's structure and ground state.", "The crystal lies 8 meV per atom above another structure of this formula, one from the Materials Project in space group C2/m."], "on_the_method": {"known_error": "In our tests on 19 crystals other than halides to which it gave over 6 eV, HSE06 missed the measured gap, mostly an edge of absorption, by 0.65 eV on average, and was usually too narrow."}}, "run_times": {"this_property": ["HSE06 single point with band energies (12 atoms, 36 k-points, bands at 1 k-point): 10 s on 16 vCPUs (AMD EPYC).", "HSE06+SOC single point with band energies (12 atoms, 36 k-points, bands at 1 k-point): 82 s on 16 vCPUs (AMD EPYC).", "Together these used 25 vCPU-minutes."]}}